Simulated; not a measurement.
{"material": "amorphous Zn₅₆Sn₄₄ oxide", "nominal_atomic_percent": {"O": 59.02, "Sn": 18.03, "Zn": 22.95}, "how_its_cells_were_made": "The learned potential PET-MAD-S 1.6 cooled 6 melts of about 100 atoms (starting temperature 3100 to 3600 K) at 69 to 220 K/ps, with its pressure corrected to DFT's, to 45% of their starting temperature, and then to 300 K in a few ps. VASP, in r²SCAN+rVV10 without spin, then relaxed each glass's atoms and volume at 0 K. Springs kept the hot anions from pairing. So fast a quench leaves more disorder than a real glass has, and the composition may really crystallise or unmix.", "cell": "Number 6 of 6. One cell's values scatter about the glass's.", "atoms_in_the_cell": {"O": 59, "Sn": 18, "Zn": 23}, "structure": {"method": "A learned potential's quench, last relaxed in r²SCAN+rVV10 by our DFT code.", "cubic_cell_side_angstrom": 10.723, "positions_angstrom": {"O": [[1.45, 9.4, 0.6], [3.56, 5.97, 7.55], [10.15, 1.47, 7.39], [5.53, 9.54, 8.0], [7.74, 0.12, 9.27], [0.76, 9.65, 6.23], [2.41, 8.19, 8.65], [5.19, 4.08, 5.94], [10.46, 10.19, 9.26], [3.7, 3.72, 0.25], [8.78, 8.34, 8.33], [4.18, 9.52, 10.6], [5.24, 2.86, 3.11], [6.85, 8.76, 10.72], [3.19, 8.17, 2.7], [2.22, 0.81, 8.7], [4.8, 10.18, 2.83], [6.06, 7.04, 7.63], [2.38, 7.02, 5.22], [1.06, 2.4, 0.07], [9.67, 8.25, 0.75], [10.0, 4.12, 5.33], [3.36, 5.46, 3.49], [7.31, 2.61, 6.99], [5.11, 1.51, 5.96], [0.48, 3.71, 7.93], [5.29, 6.77, 4.83], [10.54, 2.57, 3.18], [4.3, 6.7, 10.21], [7.46, 4.38, 4.34], [5.13, 1.47, 9.19], [0.2, 8.1, 3.35], [6.54, 0.56, 1.02], [9.21, 2.87, 9.79], [6.17, 7.83, 2.48], [3.32, 1.12, 1.16], [9.46, 0.24, 0.96], [8.25, 10.15, 6.43], [5.63, 5.31, 1.83], [0.48, 5.19, 3.42], [7.29, 5.99, 10.26], [0.21, 6.74, 7.24], [8.72, 6.08, 2.67], [8.63, 9.54, 3.08], [1.62, 1.71, 5.47], [3.46, 9.57, 5.36], [2.23, 4.3, 5.88], [8.69, 5.14, 7.7], [1.84, 5.32, 9.52], [3.28, 3.13, 8.17], [6.21, 9.33, 5.19], [7.52, 1.47, 3.84], [1.42, 6.51, 1.28], [8.39, 3.4, 1.69], [2.51, 3.03, 2.95], [1.39, 10.71, 2.89], [8.34, 7.33, 5.52], [9.89, 5.52, 10.38], [5.66, 4.2, 8.86]], "Sn": [[5.25, 2.71, 7.57], [5.8, 10.45, 9.87], [4.68, 8.53, 4.06], [10.58, 9.6, 2.04], [3.14, 9.89, 1.59], [1.57, 2.12, 7.39], [1.77, 6.77, 3.26], [3.84, 5.56, 5.55], [5.96, 6.92, 0.65], [0.31, 4.01, 9.91], [7.18, 8.41, 6.8], [8.75, 9.33, 10.13], [9.23, 4.19, 3.34], [4.01, 4.13, 2.17], [3.82, 4.88, 9.31], [6.35, 2.78, 4.81], [1.18, 3.49, 4.39], [9.98, 10.19, 7.3]], "Zn": [[4.84, 10.41, 6.39], [6.59, 5.96, 3.51], [9.62, 6.56, 8.7], [1.83, 9.84, 9.42], [8.99, 7.72, 3.77], [1.86, 10.56, 4.83], [10.18, 6.46, 1.36], [10.31, 1.23, 10.24], [8.17, 1.8, 8.52], [8.13, 1.52, 1.86], [1.54, 5.39, 7.4], [9.54, 5.94, 6.06], [2.13, 7.21, 10.38], [1.69, 8.03, 6.74], [7.78, 10.49, 4.59], [3.3, 1.87, 10.07], [5.09, 1.26, 2.13], [6.94, 5.51, 8.3], [9.25, 3.38, 6.95], [8.12, 4.4, 0.14], [4.38, 7.83, 8.38], [6.88, 9.59, 2.02], [1.4, 1.83, 1.96]]}}, "density": {"method": "The volume that VASP's r²SCAN+rVV10 gave after the learned potential's quench.", "known_error": "It was 4% from the measured density (root mean square) in 45 oxide glasses and dense films.", "g_per_cm3": 6.17}, "thermal_conductivity": {"method": "Calculated by the harmonic theory of Allen and Feldman, in r²SCAN+rVV10 without spin, by our plane-wave PAW DFT code. That relaxed the cell's atoms again at its volume, to 0.003 eV/Å, and found its force constants by perturbation theory, at 500 eV and Γ. They were interpolated to 4×4×4 wavevectors, with the long-ranged forces of the Born charges. A mode's diffusivity sums its couplings to the others by the heat flux, and we gave that sum's delta function a Gaussian's standard deviation of 0.99 meV, which is four spacings of the lower half of the modes. The modes have Bose–Einstein statistics, and the structure is frozen at every temperature. Anharmonicity, the long free paths of sound waves, any electrons' heat and a film's interfaces are left out.", "known_error": "It usually reads low, and it failed its check on films. For about 55 bulk oxide glasses at room temperature, it gave a median 0.8 of the measured value, and 0.65 to 1.1 for eight in ten. About a quarter of those were measured as diffusivities, which we multiplied by our own heat capacities. For 19 oxide and nitride films the median was 0.8 too, but that range was 0.5 to 1.6, and it predicted the changes between one laboratory's films no better than assuming none. In–Zn and In–Ga–Zn oxides read 0.45 to 0.75, and no oxide of Hf or Zr could be checked. Other temperatures are nearly unchecked, and the cold values can be much lower still, as Si₃N₄'s was at 100 K.", "at_300_k_w_per_m_k": 0.812, "along_x_y_and_z_at_300_k_w_per_m_k": [0.794, 0.818, 0.824], "by_temperature_w_per_m_k": {"100 K": 0.47, "150 K": 0.61, "200 K": 0.704, "250 K": 0.768, "300 K": 0.812, "400 K": 0.866, "500 K": 0.895, "600 K": 0.912}}, "dielectric_response": {"method": "Perturbation theory in r²SCAN+rVV10 by our DFT code, on a shifted 2×2×2 mesh, with the ions' part from the harmonic modes at Γ. One soft mode can dominate that part in a cell.", "known_error": "These weren't themselves checked against measurements. In 356 oxide cells both constants were a median 2% above those of a method in VASP, whose static constant erred by about 25% against measured oxides. That one was 1.6 to 1.8 times too high for five of nine films with much La or Zr, and only 0.4 to 0.6 of the four highest measured constants, those of Nb₂O₅, SrTa₂O₆, LaLuO₃ and a bismuth borate.", "electronic_dielectric_constant": 4.28, "static_dielectric_constant": 15.6, "mean_born_charges_e": {"O": -2.07, "Sn": 4.0, "Zn": 2.19}}, "notes_on_the_results": {"remarks": ["1 of the 6 melts showed Bragg peaks at first, and ended amorphous only when cooled again, faster."]}, "run_times": ["r²SCAN+rVV10 relaxation, perturbation theory with a field and Allen–Feldman sums in our DFT code (100 atoms): 697 s on 16 vCPUs (AMD EPYC)."]}